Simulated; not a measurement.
{"formula": "BaPt2Ga2", "space_group": "P2_1/c", "property": "surface energy and work function", "of": {"face": "(0 0 1)", "termination": "half a plane of Ba, with Pt at 0.87 Å beneath it as cut"}, "method": {"name": "r²SCAN on a slab", "program": "dft", "known_error": "In our r²SCAN tests, work functions were 0.2 eV too low on average and up to 0.7 (37 faces of 16 crystals), and five elements' mean surface energies within 21% of measurement; compounds' are untested."}, "notes": ["The surface stress is rough: in our test on one face of a metal, it went from 0.8 to 1.9 N/m with the mesh and the thickness.", "The cut leaves half of one plane on each side, and a face that ends in a whole plane can have very different values.", "The cut breaks 14.3 Ba–Ga (3.56 to 3.76 Å), 8.9 Ba–Pt (3.35 to 3.88 Å), 7.1 Pt–Ga (2.48 to 2.56 Å), 1.8 Ba–Ba (4.22 Å), 1.8 Ga–Ga (2.71 Å) and 1.8 Pt–Pt (2.94 Å) bonds per nm², for the two new faces together.", "The slab is bare and stoichiometric. A learned potential (PET-OMat) chose its cut and starting positions, from which r²SCAN relaxed it. A reconstruction may have been missed, and no other thickness was tried.", "The values leave out spin–orbit coupling."], "caution": "The crystal's structure or ground state is in some doubt; see the notes after the results.", "structure": {"cell": {"a": 8.483, "b": 6.612, "c": 8.208, "beta": 95.76}, "sites": [["Ba", "4e", 0.2333, 0.1097, 0.0007], ["Pt", "4e", 0.145, 0.6711, 0.1747], ["Pt", "4e", 0.3727, 0.5981, 0.8936], ["Ga", "4e", 0.074, 0.5755, 0.8741], ["Ga", "4e", 0.4414, 0.6536, 0.1914]], "relaxed_in": "r²SCAN", "starting_structure": "a calculated one from the Materials Project", "slab": {"atoms": 40, "thickness_A": 16.3, "surface_cell": {"a": 6.61, "b": 8.48, "gamma": 90.0}}}, "values": {"surface_energy_J_per_m2": 0.89, "work_function_eV": 2.56, "tensile_surface_stress_averaged_over_directions_N_per_m": 0.3, "outer_atoms_move_out_from_slab_middle_A": {"Ba": -0.21}}, "ground_state": {"method": "r²SCAN", "program": "dft", "energy_above_hull_meV_per_atom": 0, "magnetic_order": "none"}, "notes_on_the_results": {"notes": ["The remaining notes are on the crystal's structure and ground state.", "Learned potentials relaxed some other structures of this formula and put them higher, and DFT didn't calculate them, so one may still be lower."]}, "run_times": {"this_property": ["The learned potential PET-OMat, first guess at the structure, which DFT may not use (20 atoms): 12 s on 4 vCPUs (AMD EPYC).", "The learned potential PET-OMat, screening and relaxations of candidate slabs, 3 runs (at most 112 atoms): from 69 s (1 face) to 4.9 min (15 faces) on 16 vCPUs, summing to 7.2 min.", "r²SCAN relaxation in a fixed cell (40 atoms, 20 k-points, cell with vacuum, 6 steps): 84 s on 16 vCPUs (AMD EPYC).", "r²SCAN single point, 7 runs: from 62 s to 2.6 min (both of those: 40 atoms, 63 k-points, cell with vacuum) on 16 vCPUs (Intel Xeon), summing to 12 min.", "r²SCAN relaxation in a fixed cell, 3 runs (40 atoms, 30 k-points, cell with vacuum, 5 steps): 1.7 to 2.0 min each on 16 vCPUs (Intel Xeon), summing to 5.5 min.", "Together these used 7.0 vCPU-hours.", "These runs were for 4 cuts of its faces together."]}}